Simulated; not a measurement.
{"formula": "VHSe2", "space_group": "R3m", "property": "band gap", "method": {"name": "HSE06, without phonons or spin–orbit coupling, but for the values that name the coupling", "program": "dft", "known_error": "We have no test on such crystals, and in our tests on other compounds of early transition metals HSE06 was usually wider than the measured gap, mostly an edge of absorption, by 0.4 to 1.0 eV."}, "notes": ["HSE06's band edges were sought on its k-mesh, at points where the ground state's bands lie at or near their edges, and where its own levels pointed to a narrower gap. So a place that symmetry doesn't fix is usually taken from those bands, and is only rough.", "Coordinates of k are in the reciprocal axes of the conventional cell."], "values": {"band_gap_eV": 1.41, "gap_type": "indirect", "valence_top_at": "near k = (0.03, 0.02, 1.5)", "conduction_bottom_at": "near k = (0.2, 0.2, 0)", "least_direct_gap_eV": 2.37, "least_direct_gap_at": "near k = (0.19, 0.19, 0)", "band_gap_with_spin_orbit_eV": 1.39}, "structure": {"cell": {"a": 3.245, "c": 19.875}, "sites": [["V", "3a", 0, 0, 0], ["H", "3a", 0, 0, 0.3331], ["Se", "3a", 0, 0, 0.5822], ["Se", "3a", 0, 0, 0.751]], "relaxed_in": "r²SCAN+rVV10", "starting_structure": "a calculated one from the Alexandria database"}, "ground_state": {"method": "r²SCAN+rVV10", "program": "dft", "energy_above_hull_meV_per_atom": 30, "band_gap_eV": 0.97, "magnetic_order": "none"}, "notes_on_the_results": {"notes": ["The gap with spin–orbit coupling is HSE06's, less the 0.02 eV that the coupling takes from the gap in r²SCAN on this structure."]}, "run_times": {"this_property": ["HSE06 single point with band energies (4 atoms, 432 k-points, bands at 7 k-points): 26 s on 16 vCPUs (AMD EPYC).", "HSE06 single point (4 atoms, 432 k-points): 12 s on 16 vCPUs (AMD EPYC).", "r²SCAN single point, 2 runs (4 atoms): 4 s (196 k-points) and 5 s (722 k-points) on 4 vCPUs (AMD EPYC).", "r²SCAN single point with band energies, 4 runs (4 atoms, 432 k-points): from 6 s (bands at 13 k-points) to 8 s (bands at 277 k-points) on 4 vCPUs (AMD EPYC), summing to 26 s.", "r²SCAN+SOC single point with band energies (4 atoms, 338 k-points, with a search for the band edges over many further k-points): 19 s on 4 vCPUs (AMD EPYC).", "Together these used 14 vCPU-minutes.", "Of these, the runs added for a study of the band edges with spin–orbit coupling (methods run: r²SCAN, r²SCAN+SOC) used 3.6 vCPU-minutes.", "A calculation may also rest on runs that weren't added for it."]}}